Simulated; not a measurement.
{"formula": "Hg2AuInS4", "space_group": "I-42m", "property": "optical response and colour of a metal", "method": {"name": "r²SCAN+rVV10", "program": "dft", "known_error": "In our tests on 21 metals, its reflectance near 633 nm missed the measured one by 4 percentage points in the median, but by 19 to 28 in copper, TiN and AuAl₂, and in an earlier test by 38 in VN."}, "notes": ["The spectrum is that of independent particles, without local fields or spin–orbit coupling. The free electrons' damping isn't calculated, but taken as 0.1 eV. The transitions between bands are smeared by 0.1 eV, and their lifetimes, which would smooth peaks and dips, are left out.", "A reflectance is a flat surface's at normal incidence, and the colour is that of its mirror reflection in daylight. They and ε are means over polarisations. The film is free-standing and has that mean ε, and the sunlight is AM1.5G. The sphere is far smaller than the wavelength, and a value for a range is a mean over photon energy.", "The remaining notes are on the crystal's structure and ground state.", "The ground state's two gaps alone don't show whether spin–orbit coupling has inverted the bands."], "caution": "Some of these results are doubtful; see the notes after them.", "structure": {"cell": {"a": 5.829, "c": 11.639}, "sites": [["Hg", "4d", 0, 0.5, 0.25], ["Au", "2a", 0, 0, 0], ["In", "2b", 0, 0, 0.5], ["S", "8i", 0.2491, 0.2491, 0.3803]], "relaxed_in": "r²SCAN+rVV10", "starting_structure": "a calculated one from the Alexandria database"}, "values": {"unscreened_plasma_energy_of_free_electrons_eV": null, "polarisation_of_plasmon_and_onset": "none, as they are those of the mean ε", "lowest_plasmon_eV": null, "interband_onset_eV": null, "reflectance_percent": {"450 nm": 25, "550 nm": 29, "633 nm": 28, "650 nm": 27}, "permittivity_at_633_nm": {"ε1": 8.8, "ε2": 4.3}, "interband_ε2": {"0.5 eV": 4.4, "0.75 eV": 3.9, "1 eV": 3.6, "1.25 eV": 3.5, "1.5 eV": 3.5, "2 eV": 4.5, "3 eV": 4.7, "5 eV": 5.7}, "colour_CIELAB": {"L*": 60, "a*": -1, "b*": 5, "C*": 5}, "sunlight_absorbed_by_an_opaque_piece_percent": 73, "daylight_through_a_10_nm_film_percent": 55, "width_of_hyperbolic_range_eV": 0.0, "absorption_of_a_small_sphere_in_water_um2_per_um3": {"400 to 700 nm": 9.5, "700 to 1350 nm": 3.2}, "mean_interband_ε2_from_800_to_2500_nm": 3.7}, "ground_state": {"method": "r²SCAN+rVV10", "program": "dft", "energy_above_hull_meV_per_atom": 106, "magnetic_order": "none"}, "notes_on_the_results": {"notes": ["In this method it is a semimetal, whose few free carriers depend on how the Fermi level is smeared. Their plasma energy comes out about 0.2 eV, which is too rough to count as a value, and the plasmon gets none either.", "Up to 8 eV, the mean ε₂ of the transitions between bands has local peaks of 6.0 at 2.3 eV, 5.3 at 4.0 eV, 8.0 at 5.8 eV and 8.1 at 7.0 eV. It is already over 1 at 0.3 eV, the lowest energy that is looked at, so no onset is given.", "The absorption of a small sphere of it in water has no strong, clear peak between 0.5 and 5 eV, but rises to 26 μm² per μm³ by 5 eV. The sphere's plasmon needs ε₁ near −3.5 and a small ε₂.", "From 7.37 eV to 7.58 eV, ε₁ is negative for one polarisation and positive for another, and that is the widest of several such stretches. But to count as hyperbolic it has to be larger in size than ε₂ in both, and no such range is 0.05 eV wide. Within that stretch it comes nearest at 7.50 eV, where ε is −0.25 + 7.0i across c and 0.22 + 6.3i along c.", "The remaining notes are on the crystal's structure and ground state.", "The ground state's bands, in r²SCAN+rVV10, touch or overlap only slightly, and that functional can close a real gap."]}, "run_times": {"this_property": ["r²SCAN+rVV10 single point with independent-particle optics (8 atoms, 200 k-points, 100-point k-mesh for the optics, 104 bands, k·p interpolation between the k-points): 23 s on 4 vCPUs (AMD EPYC)."]}}